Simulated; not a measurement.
{"formula": "Al2(SeO4)3", "space_group": "Pbcn", "property": "relaxed structure and formation energy", "method": {"name": "r²SCAN", "program": "dft", "known_error": "On oxides and halides in our tests, it missed measured formation enthalpies by 0.07 eV per atom and volumes by 1% on average. Its competing phases and elements may have used any of our builds. Put on one zero, their energies agreed within 0.13 meV per atom in nine of ten, but about one magnetic run in fifty ended in another state."}, "notes": ["The hull is built from a list of measured and predicted phases of these elements, in the same method. Most of those were relaxed by a learned potential and then loosely by DFT, which in a few left the potential's cell as it was.", "A label such as Se1 counts that element's sites, in the structure's order.", "The formation energy is relative to fcc Al, trigonal Se and O₂ molecules.", "The relaxed crystal is itself among the listed phases, one from the Materials Project.", "The gap in r²SCAN is typically 20 to 30% too narrow, by our tests."], "structure": {"cell": {"a": 11.736, "b": 8.598, "c": 8.584}, "sites": [["Al", "8d", 0.1211, 0.2497, 0.0403], ["Se", "4c", 0, 0.5197, 0.25], ["Se", "8d", 0.1482, 0.0911, 0.377], ["O", "8d", 0.0201, 0.1532, 0.4125], ["O", "8d", 0.0476, 0.3732, 0.8907], ["O", "8d", 0.1056, 0.411, 0.1902], ["O", "8d", 0.1512, 0.0989, 0.8878], ["O", "8d", 0.1899, 0.1297, 0.199], ["O", "8d", 0.2319, 0.1694, 0.5063]], "relaxed_in": "r²SCAN", "before_relaxation": {"source": "a calculated one from the Materials Project", "space_group": "Pbcn", "cell": {"a": 12.203, "b": 8.71, "c": 8.782}, "sites": [["Al", "8d", 0.1156, 0.2487, 0.0358], ["Se", "4c", 0, 0.5238, 0.25], ["Se", "8d", 0.148, 0.1037, 0.3825], ["O", "8d", 0.0298, 0.1822, 0.4308], ["O", "8d", 0.0689, 0.3676, 0.8691], ["O", "8d", 0.0987, 0.4199, 0.1691], ["O", "8d", 0.1443, 0.0864, 0.8962], ["O", "8d", 0.1762, 0.1308, 0.1984], ["O", "8d", 0.2369, 0.1829, 0.5018]]}}, "values": {"formation_energy_eV_per_atom": -1.4, "energy_above_hull_meV_per_atom": 21, "cohesive_energy_eV_per_atom": 4.27, "band_gap_eV": 4.11, "gap_is_direct": true, "least_direct_gap_eV": 4.11, "density_g_per_cm3": 3.7, "volume_Å3_per_atom": 12.74, "magnetic_order": "none", "dimensions_of_bonding": 3, "is_polar": false, "nearest_neighbours_Å": {"Se–O": 1.62, "Al–O": 1.88}, "neighbours": {"Al": "6 O (3 at 1.88, 1 at 1.89 and 2 at 1.90 Å) [AlO₆ octahedron, angles 86 to 96°]", "Se1 and Se2": "4 O at 1.62 to 1.64 Å [SeO₄ tetrahedron, angles 104 to 113°]", "O1, O2, O3, O4, O5 and O6": "1 Se at 1.62 to 1.64 Å and 1 Al at 1.88 to 1.90 Å (Se–O–Al 131 to 173°)"}, "lowest_mixture_of_other_formulas": [{"formula": "Al2(SeO3)3", "space_group": "P6_3/m", "share_of_atoms": 0.824, "formation_energy_eV_per_atom": -1.692, "structure_is_by_analogy": true}, {"formula": "O2", "space_group": "C2/m", "share_of_atoms": 0.176, "formation_energy_eV_per_atom": -0.028, "structure_is_from": "the Materials Project"}], "energy_above_that_mixture_meV_per_atom": -2}, "measured": ["Measured on Al2(SeO4)3 (rhombohedral, R-3): density 3.56 g/cm³ (powder).", "Measured on Al2(SeO4)3 (phase not stated): formation enthalpy -2561.7 kJ/mol (single crystal, 298.15 K, solution calorimetry).", "Measured on Al2(SeO4)3 (phase not stated): formation enthalpy -2561.7 kJ/mol, or -1.5618 eV/atom (298.15 K, crystallinity not checked, solution calorimetry).", "Measured on Al2(SeO4)3 (phase not stated): formation enthalpy -2561.7 kJ/mol, or -1.5618 eV/atom (single crystal, 298.15 K, solution calorimetry)."], "notes_on_the_results": {"notes": ["DFT reaches this structure both by itself and after a learned potential has taken the relaxation's first steps. No distortion of lower symmetry was looked for, except any that an order of spins or orbitals brings, so the crystal may be unstable against one.", "Through its 6 O, Al shares corners with 6 Se. Through its 4 O, each Se shares corners with 4 Al.", "The crystal lies 21 meV per atom above another structure of this formula, one from the Materials Project in space group R-3. That structure has a formation energy of −1.421 eV per atom and 13.1 Å³ per atom, and is listed with 34 atoms in its primitive cell. On its own mesh of k-points, that structure's gap is 4.4 eV in r²SCAN.", "No moments survive from a start with parallel spins.", "The band gap is direct, at Γ."]}, "run_times": {"relaxation_and_ground_state": ["The learned potential PET-MAD, first guess at the structure, which DFT may not use (68 atoms): 32 s on 4 vCPUs (AMD EPYC).", "r²SCAN single point, 3 runs (68 atoms): from 32 s (54 k-points) to 45 s (18 k-points, spin-polarised) on 16 vCPUs (Intel Xeon), summing to 1.8 min.", "r²SCAN relaxation, 2 runs (68 atoms): 31 s (18 k-points, 5 steps) and 31 s (8 k-points, 6 steps) on 16 vCPUs (Intel Xeon).", "r²SCAN single point with band energies, 2 runs (68 atoms, 18 k-points): 19 s (bands at 4 k-points) and 56 s (bands at 47 k-points) on 16 vCPUs (Intel Xeon).", "Together these used 68 vCPU-minutes."]}}